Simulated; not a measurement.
{"formula": "Bi(SeO3)Cl", "space_group": "P2_12_12_1", "property": "Pockels effect", "method": {"name": "r²SCAN perturbation theory for χ⁽²⁾, the Raman tensors, the Born charges and the vibrations at Γ, in a clamped cell at 0 K and at low optical frequency", "program": "The DFT code, with our own scripts for combining those by Veithen, Gonze and Ghosez's formula", "known_error": "In our tests on ten bulk crystals with gaps over 1.5 eV in r²SCAN, a main entry was typically 16% from the measured one and 0.6 to 1.3 times it, but three or four times off against films of AlN and GaN, and other entries were rougher."}, "notes": ["r is in Voigt's notation, with x, y and z along a, b and c. Symmetry gives the entries that aren't listed, and all change sign in the inverted crystal.", "Each largest value is over all polarisations of the light and directions of the field. The field's sense, which isn't given, is the one that makes r positive, and its parts' signs follow that.", "A field E changes the refractive index n by −n³rE/2.", "The tests that give the known error had no compound of Bi.", "The values leave out spin–orbit coupling.", "The remaining notes are on the crystal's structure and ground state.", "With spin–orbit coupling a gap in r²SCAN is usually too narrow, so it needn't be nearer the real one than the gap without."], "structure": {"cell": {"a": 6.537, "b": 7.998, "c": 8.651}, "sites": [["Bi", "4a", 0.0347, 0.1947, 0.3274], ["Se", "4a", 0.1546, 0.0935, 0.9494], ["Cl", "4a", 0.2477, 0.5175, 0.8553], ["O", "4a", 0.1174, 0.8887, 0.3531], ["O", "4a", 0.1693, 0.8789, 0.9653], ["O", "4a", 0.2346, 0.1549, 0.1286]], "relaxed_in": "r²SCAN", "starting_structure": "a calculated one from the Materials Project"}, "values": {"largest_r_pm_per_V": 4.0, "largest_n3r_pm_per_V": 30.8, "largest_n3r_over_the_permittivity_along_the_field_pm_per_V": 1.86, "of_the_largest_r": {"light_polarised": "at θ = 45° from z and φ = 0° from x", "field": "along b", "electrons_part_pm_per_V": 0.49, "ions_part_pm_per_V": 3.51, "clamped_permittivity_along_the_field": 35.4, "vibrations_that_give_most": [{"frequency_cm-1": 66, "part_pm_per_V": 4.39, "kinetic_energy": "81% on Bi"}, {"frequency_cm-1": 77, "part_pm_per_V": -2.11, "kinetic_energy": "35% on Bi, 25% on Se, 22% on O and 18% on Cl"}, {"frequency_cm-1": 98, "part_pm_per_V": -1.56, "kinetic_energy": "75% on Cl and 15% on Bi"}]}, "of_the_largest_n3r": {"light_polarised": "at θ = 44° from z and φ = 18° from x", "field": "at θ = 77° from z and φ = 80° from x", "refractive_index": 1.98, "r_pm_per_V": 3.96, "electrons_part_pm_per_V": 0.5, "ions_part_pm_per_V": 3.46, "vibrations_that_give_most": [{"frequency_cm-1": 66, "part_pm_per_V": 4.01, "kinetic_energy": "81% on Bi"}, {"frequency_cm-1": 77, "part_pm_per_V": -1.93, "kinetic_energy": "35% on Bi, 25% on Se, 22% on O and 18% on Cl"}]}, "of_the_largest_n3r_over_the_permittivity": {"light_polarised": "at θ = 52° from z and φ = 64° from x", "field": "at θ = 70° from z and φ = 8° from x", "refractive_index": 2.052, "r_pm_per_V": 2.49, "electrons_part_pm_per_V": 0.43, "ions_part_pm_per_V": 2.05, "clamped_permittivity_along_the_field": 11.6, "vibrations_that_give_most": [{"frequency_cm-1": 126, "part_pm_per_V": 0.8, "kinetic_energy": "38% on O, 30% on Se, 21% on Cl and 10% on Bi"}, {"frequency_cm-1": 81, "part_pm_per_V": 0.45, "kinetic_energy": "58% on Bi, 22% on Se and 12% on Cl"}]}, "r_pm_per_V": {"r52": 4.0, "r63": 3.02, "r41": 2.17}, "electrons_parts_pm_per_V": {"r52": 0.49, "r63": 0.45, "r41": 0.41}, "ions_parts_pm_per_V": {"r52": 3.51, "r63": 2.57, "r41": 1.76}, "refractive_indices_for_light_polarised": {"along a": 1.921, "along b": 2.11, "along c": 2.025}}, "ground_state": {"method": "r²SCAN", "program": "dft", "energy_above_hull_meV_per_atom": 0, "magnetic_order": "none"}, "notes_on_the_results": {"notes": ["The electrons' response keeps r²SCAN's own gap, which is about 4.0 eV on its k-mesh, though a mesh can miss the band edges. The cell is clamped, as above its acoustic resonances, so the part that a piezoelectric strain adds is left out.", "An assumed error of 0.06 eV/Å² in the force constants could change the largest r by about 0.49 pm/V.", "An assumed error of 0.06 eV/Å² in the force constants could change the r in the largest n³r by about 0.46 pm/V.", "The remaining notes are on the crystal's structure and ground state.", "Without spin–orbit coupling, a wide gap in r²SCAN of an oxide of Bi is typically within about 10% of the measured edge of absorption."]}, "run_times": {"this_property": ["r²SCAN DFPT Raman tensors and χ⁽²⁾ with their ground state (24 atoms, 12 k-points, 3×3×3 k-mesh for the density and further k-points of its own for the field's response): 4.3 min on 16 vCPUs (Intel Xeon).", "r²SCAN DFPT Γ-point phonons, permittivity and Born charges with their ground state (24 atoms, 24 k-points, further k-points of its own for the field's response): 71 s on 16 vCPUs (AMD EPYC).", "Together these used 88 vCPU-minutes."]}}